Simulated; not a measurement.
{"formula": "La2ScAlO6", "space_group": "P2_1/c", "property": "point defect", "of": {"defect": "N on O's site", "site": ["O", "4e", 0.3273, 0.2322, 0.0394]}, "method": {"name": "r²SCAN supercell at one k-point, searched from several starting structures in PBEsol, relaxed in VASP, given its energies by single points in our DFT code, corrected for its size, and set against HSE06's band edges", "program": "VASP 6.6.1 for the supercells' structures, with our DFT code for their energies, our DFT code for the band edges and the permittivity, and pydefect 0.10.1 for the correction", "known_error": "Twenty-four acceptors' levels were 0.26 eV from measured ones on average, and mostly too deep; formation energies were 0.5 eV off for Schottky and Frenkel pairs, nearly all in halides, and a like calculation of neutral oxygen vacancies was 0.8 eV off. All those tests but the oxygen vacancies' had VASP's energies for the supercells, and not our DFT code's. The cells weren't relaxed again in our DFT code, which would usually change the energies only slightly. A capture's relaxation and emission peak are more sensitive to that."}, "notes": ["No charge more positive than +3 was calculated, though it may reach one, so a level may be missing, and the formation energy too high. Only the nearest neighbours are listed, so longer bonds may be left out. HSE06 often makes so wide a gap too narrow, by a few tenths of an eV or, in the widest, by over 2 eV, so levels may lie further from one edge or both than is given, and one just inside the true gap may be missed. The edges' error also passes into the formation energies of charged states, and of those with a shallow or localised carrier.", "The remaining notes are on the crystal's structure and ground state.", "The gap in r²SCAN is typically 20 to 30% too narrow, by our tests."], "caution": "Some of these results are doubtful; see the notes after them.", "structure": {"cell": {"a": 5.555, "b": 5.548, "c": 9.593, "beta": 125.12}, "sites": [["La", "4e", 0.257, 0.0227, 0.7509], ["Sc", "2a", 0, 0, 0], ["Al", "2d", 0.5, 0, 0.5], ["O", "4e", 0.1869, 0.0118, 0.2605], ["O", "4e", 0.2743, 0.7136, 0.0391], ["O", "4e", 0.3273, 0.2322, 0.0394]], "relaxed_in": "r²SCAN", "starting_structure": "a calculated one from the Alexandria database"}, "values": {"host_band_gap_eV": 5.91, "stable_charges": null, "transition_levels": [{"charges": "+3/+2", "above_valence_band_eV": null, "below_conduction_band_eV": null}, {"charges": "+2/0", "above_valence_band_eV": null, "below_conduction_band_eV": null}, {"charges": "0/-1", "above_valence_band_eV": 2.08, "below_conduction_band_eV": 3.83}], "formation_energy_with_fermi_level_at_valence_band_top_eV": {"+3": null, "+2": null, "+1": null, "0": 2.19, "-1": 4.27}, "formation_energy_with_fermi_level_in_mid_gap_eV": 1.31, "growth_for_these_energies": {"favours_the_defect": "most", "chemical_potentials_from_elements_at_0_K_eV": {"N": -1.03, "O": -4.42}, "in_equilibrium_with": ["the phases into which the crystal would decompose, in its place", "N₂ gas at 1000 K and 1 bar", "solid LaScO₃ from the Materials Project", "solid La₂O₃ from the Materials Project", "solid ScN from the Materials Project"]}, "unpaired_electrons": {"+3": null, "+2": null, "0": 1, "-1": 0}, "capture_of_a_carrier": {"charge_before": 0, "captures": "electron", "zero_phonon_line_eV": 3.83, "relaxation_energy_eV": 0.93, "mean_phonon_energy_meV": 61, "huang_rhys_factor": null, "classical_barrier_to_nonradiative_capture_eV": null, "emission_peak_if_radiative_eV": 2.9, "emission_width_at_300_K_eV": 0.62}}, "ground_state": {"method": "r²SCAN", "program": "our DFT code", "energy_above_hull_meV_per_atom": 17, "magnetic_order": "none"}, "notes_on_the_results": {"notes": ["Charges from +3 to −1 were calculated, in a supercell of 80 atoms whose images lie 11.1 Å apart. There, at one mean-value k-point, away from Γ, VASP relaxed 20 defect structures with PBEsol, and then, with r²SCAN, the best at each charge that the defect held. A relaxation stops, often at its first step in the second functional, once it is predicted to gain under 4 meV more in the first or 8 meV in the second, and that gain is counted. One that runs out of steps may have up to 50 meV left. The size correction (after Kumagai and Oba) uses a static permittivity of 26 to 30 by axis. Of three sites it is on the one that is lowest at a charge of −1, by 0.00 and 0.02 eV in PBEsol. Its other charges were started only there, and on another site its levels may differ.", "Aligned by the mean electrostatic potential, HSE06's valence-band top lies 0.74 eV below r²SCAN's, and its conduction-band bottom 0.29 eV above r²SCAN's, whose gap is 4.88 eV with the supercell's settings. Unless it is said below, a deep level stays put while those edges move, so its depth changes by that edge's shift.", "The formation energies and levels are from single points in our DFT code with r²SCAN, at the same k-point, on the structures that VASP relaxed: the perfect cell's and the defect's at charges of +3, +2, +1, 0 and −1. The elements' energies are our DFT code's too, as the chemical potentials are. The structures, the spins, the orbitals that decide which states count and the relaxation that follows a capture are VASP's. So are r²SCAN's own gap and band edges above, and the energy by which the perfect crystal traps a carrier, which therefore compares only roughly with the energies here.", "A charge between +2 and 0 may be stable too.", "At a charge of −1, it has 1 Al at 1.93 Å, 1 Sc at 2.03 Å and 3 La at 2.42 to 2.71 Å, where O had 1 Al at 1.92 Å, 1 Sc at 2.08 Å and 3 La at 2.46 to 2.81 Å. At a charge of 0, with one unpaired electron and 67% of the atoms' spin on one N, it has 1 Al at 1.95 Å, 1 Sc at 2.15 Å and 3 La at 2.48 to 2.77 Å, where O had 1 Al at 1.92 Å, 1 Sc at 2.08 Å and 3 La at 2.46 to 2.81 Å. At a charge of +2, with one unpaired electron and 64% of the atoms' spin on one N, it has 1 O at 1.42 Å, 1 Al at 1.95 Å and 1 La at 2.54 Å, where O had 1 Al at 1.92 Å, 1 Sc at 2.08 Å and 3 La at 2.46 to 2.81 Å (of which 2 La are now 2.99 to 3.35 Å away and 1 Sc is now 2.37 Å away), and lies 0.7 Å off the site. At a charge of +3, it has 2 O at 1.46 to 1.50 Å, 1 Al at 1.84 Å and 1 La at 2.49 Å, where O had 1 Al at 1.92 Å, 1 Sc at 2.08 Å and 3 La at 2.46 to 2.81 Å (of which 2 La are now 2.87 to 3.95 Å away and 1 Sc is now 3.30 Å away), and lies 1.3 Å off the site.", "These energies put the crystal 17 meV per atom above its competing phases of other formulas, which is within the functional's error, so it is taken as level with them, which narrows the chemical potentials' range or fixes them.", "At a charge of 0 the defect can capture an electron from the conduction-band bottom, which frees 3.83 eV. The atoms then move, by 2.3 amu^½ Å in mass-weighted distance, and give 0.93 eV to phonons, so the emission peaks at 2.90 eV. Of that relaxation, 0.36 eV is the correction for the cell's size, mostly for the ions' polarisation beyond it. The motion and its forces are only those within the cell. By the forces that set off that motion, the phonons' mean energy is 61 meV. That makes the band 0.56 eV wide at half its height in the cold, and 0.62 eV at 300 K. The classical barrier to capture and the Huang–Rhys factor are too sensitive to the small forces that were left on the initial structure to be given. Any error in HSE06's gap passes into these energies. Stiff modes rule the phonons' mean energy, so a Huang–Rhys factor made from it would be a lower bound. The electron is taken from its band's edge, though by this method it first traps itself in this crystal, by 0.56 eV, which would lower the zero-phonon line by as much. In our tests in GaN, this method's emission peaks were 0.15 to 0.9 eV too low.", "Much of the conduction-band bottom lies on La, whose 4f levels r²SCAN misplaces, so the defect's levels are less sure than usual.", "N₂ and O₂ are taken as no richer than at 1000 K and 1 bar, and all else is at 0 K. With the Fermi level near enough to the valence-band top, or less than 1.64 eV below the conduction-band bottom, its energy is below zero, so it would form until it had pushed the Fermi level back.", "With two or more holes, this defect may have a lower structure than the search found, since the atoms around it can then bond or move in more ways than were tried. So the values that this is likeliest to change aren't given, and the others are for the structures that were found."]}, "run_times": {"this_property": ["Our DFT code, r²SCAN single point (20 atoms, 36 k-points): 9 s on 4 vCPUs (Intel Xeon).", "Our DFT code, HSE06 single point with band energies (20 atoms, 24 k-points, bands at 4 k-points): 1.7 min on 16 vCPUs (AMD EPYC).", "Our DFT code, r²SCAN single point with band energies (20 atoms, 72 k-points, bands at 4 k-points): 17 s on 4 vCPUs (Intel Xeon).", "Our DFT code, r²SCAN DFPT Γ-point phonons, permittivity and Born charges with their ground state (20 atoms, 36 k-points, further k-points of its own for the field's response): 44 s on 16 vCPUs (AMD EPYC).", "pydefect, finite-size charge corrections, 24 runs: 2 to 4 s each on 4 vCPUs, summing to 59 s.", "Our DFT code, r²SCAN single point, 6 runs (80 atoms, 1 k-point): from 26 s to 64 s (charged cell) on 4 vCPUs (Intel Xeon), summing to 4.3 min.", "Its runs, timed or not, include those on the perfect crystal, and any on an element, but not those behind its hull of competing phases."]}}